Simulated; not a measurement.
{"formula": "Fe2Pt9Ga", "space_group": "P4/mmm", "property": "magnetic moments under pressure", "method": {"name": "r²SCAN, from cells of slightly less and more volume with the shape and atoms relaxed, at 0 K", "program": "dft", "known_error": "In our tests of r²SCAN on three strongly magnetic metals, the net moment's fall with pressure was within 12% of the measured one in two of them, but three times too small in YFe₂, and in 29 crystals whose d ln m/d ln V was 1 or more, another meta-GGA found no magnetic order in half, and typically differed by a factor of two in the rest."}, "notes": ["The values leave out spin–orbit coupling.", "The remaining notes are on the crystal's structure and ground state.", "r²SCAN puts the magnetic metals Cr, Fe and Co too low in energy beside many of their compounds, so one that has been made can seem unstable, most of all where that element is among its competing phases.", "r²SCAN can give a metal moments that are too large, or that the real one lacks, and can choose the wrong order."], "caution": "The crystal's structure or ground state is in some doubt; see the notes after the results.", "values": {"log_moment_slope_with_log_volume": 0.29, "hydrostatic_bulk_modulus_GPa": 246}, "structure": {"cell": {"a": 3.885, "c": 11.723}, "sites": [["Fe", "2g", 0, 0, 0.3332], ["Pt", "1c", 0.5, 0.5, 0], ["Pt", "2e", 0, 0.5, 0.5], ["Pt", "2h", 0.5, 0.5, 0.3339], ["Pt", "4i", 0, 0.5, 0.169], ["Ga", "1a", 0, 0, 0]], "relaxed_in": "r²SCAN", "starting_structure": "a calculated one from the Alexandria database"}, "ground_state": {"method": "r²SCAN", "program": "dft", "energy_above_hull_meV_per_atom": 6, "magnetic_order": "antiferromagnetic"}, "notes_on_the_results": {"notes": ["With 2% less and more volume (steps of 0.02 in ln V), and the shape and atoms relaxed, in the same magnetic order, the pressure changes by +5.18 and −4.67 GPa, which is a bulk modulus of 246 GPa. Each 1% of volume changes a by 0.33% and c by 0.34%.", "The integral of the spin density's size, which is 0.69 μB per atom, changes by −0.59% when squeezed and by +0.56% when stretched, so d ln m/d ln V is 0.29.", "The remaining notes are on the crystal's structure and ground state.", "In its magnetic order, a distortion strains the crystal by up to 0.4%, which is averaged out in the structure that is given."]}, "run_times": {"this_property": ["r²SCAN relaxation in a fixed cell, 6 runs (24 atoms, 320 k-points, spin-polarised): from 60 s to 3.1 min (both of those: 3 steps) on 16 vCPUs, summing to 12 min."]}}